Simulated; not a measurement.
{"formula": "AgBr", "space_group": "Fm-3m", "property": "the electronic and static permittivities, Born charges and optical vibrations at Γ", "method": {"name": "the dielectric response, starting from the crystal as relaxed in PBE+D3", "program": "our DFT code", "run_in": "PBE+D3", "as_run": ["Our DFT code calculated the response to a field and the vibrations at Γ by perturbation theory in PBE+D3, for the relaxed crystal. The k-mesh may be coarse for the vibrations. It wasn't refined further, since a small error in their forces would change the static permittivity by under 4%."], "by_quantity": ["birefringence: PBE+D3, of the electrons alone, at long wavelengths; in size", "refractive index: PBE+D3, of the electrons alone, at long wavelengths"], "in_general": "Perturbation theory gives the electronic permittivity and, except in most magnets, the Born charges. Where it can't take the ground state's functional, another stands in. Harmonic vibrations give the ions' part. Against measurements, r²SCAN's electronic permittivity was typically 5% off (HSE06's 2%), at worst 31% high or 66% low, and the top frequency 3%. Across 120 crystals, r²SCAN's static permittivity was typically 4% off below 20, and 21% above. Our DFT code gives the electrons' response and force constants. A repeat uses VASP. Our own scripts take slopes where runs give only forces or Berry phases, impose symmetry and sum rules, find the modes, and apply Gonze and Lee's formulas."}, "caution": "Some of these results are doubtful; see the notes after them.", "values": {"electronic_permittivity": 6.15, "static_permittivity": 13.0, "refractive_index": 2.479, "birefringence": 0, "lowest_optical_vibration_at_Γ_in_cm⁻¹": 87, "highest_vibration_at_Γ_without_the_longitudinal_shift_in_cm⁻¹": 87, "highest_vibration_at_Γ_with_the_longitudinal_shift_in_cm⁻¹": 127}, "structure": {"cell": {"a": 5.732}, "sites": [["Ag", "4a", 0, 0, 0], ["Br", "4b", 0.5, 0.5, 0.5]], "relaxed_in": "PBE+D3", "starting_structure": "a measured one from the Crystallography Open Database"}, "notes_on_the_results": {"notes": ["Our DFT code calculated the response to a field and the vibrations at Γ by perturbation theory in PBE+D3, for the relaxed crystal. The k-mesh may be coarse for the vibrations. It wasn't refined further, since a small error in their forces would change the static permittivity by under 4%.", "Electronic permittivity ε∞, with the ions held: 6.15. Well below the gap and above the vibrations, the mean gives a refractive index of 2.479.", "Born charges in e, as means over directions: Ag +1.52, Br −1.52.", "Static permittivity, with the ions free and the cell held: 13.0. The ions' part comes from the vibration at 87 cm⁻¹, whose kinetic energy is 57% Br and 43% Ag.", "Optical vibrations at Γ, without the longitudinal shift, in cm⁻¹: 87* (×3). Those marked * are infrared-active. With the field that a long polar wave brings, the highest frequency in any direction is 127 cm⁻¹."]}, "run_times": {"this_calculation": ["Our DFT code, PBE+D3 DFPT Γ-point phonons, permittivity and Born charges with their ground state (2 atoms, 7×7×7 k-mesh, 8×8×8 k-mesh for the field's response in a reduced basis): 9 s on 4 vCPUs (Intel Xeon)."]}}